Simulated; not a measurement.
{"formula": "RuPd7Pt4", "space_group": "P-3m1", "property": "electric field gradients and quadrupole couplings", "method": {"name": "r²SCAN", "program": "dft", "known_error": "In our tests on 74 crystals, none a known magnet or with a U, 83 quadrupole couplings lay typically 10% from the measured ones, but small ones can be far off, and in four salts with nearly degenerate d orbitals Fe's Mössbauer splittings were mostly 1.6 to 3 times too large."}, "notes": ["Spin–orbit coupling is left out, which can move the gradients at and beside Pt. In our tests it moved some heavy elements' by next to nothing, and Bi's in Bi₂Se₃ by over half.", "The gradients are those of the magnetic state, whose order, uneven filling of the orbitals or slight distortion can give a site a gradient or an asymmetry that the structure's symmetry forbids."], "caution": "Some of these results are doubtful; see the notes after them.", "values": {"sites": null}, "structure": {"cell": {"a": 2.751, "c": 27.285}, "sites": [["Ru", "1a", 0, 0, 0], ["Pd", "1b", 0, 0, 0.5], ["Pd", "2c", 0, 0, 0.2487], ["Pd", "2d", "1/3", "2/3", 0.079], ["Pd", "2d", "1/3", "2/3", 0.3317], ["Pt", "2d", "1/3", "2/3", 0.584], ["Pt", "2d", "1/3", "2/3", 0.836]], "relaxed_in": "r²SCAN", "starting_structure": "a calculated one from the Alexandria database"}, "ground_state": {"method": "r²SCAN", "program": "dft", "energy_above_hull_meV_per_atom": 35, "magnetic_order": "ferromagnetic", "kind_of_order_is_decided_in_this_method": false}, "notes_on_the_results": {"notes": ["The gradients are for atoms at rest. Vzz is the tensor's principal value of largest size, in 10²¹ V/m², and η its asymmetry. A site's number counts its element's sites in the structure's order. None is given as a value, since a gradient at Pt didn't settle.", "The gradient at Pt1 didn't settle, since its Vzz of about +0.53 changes by 1.37 on a coarser mesh of k-points.", "The gradient at Pt2 didn't settle, since its Vzz of about −0.31 changes by 0.31 on a coarser mesh of k-points.", "Vzz at other sites: Ru +2.49, Pd1 −0.54, Pd2 −0.78, Pd3 +3.17, Pd4 −0.70.", "At another element's site that isn't called unsure, a coarser mesh of k-points may change the gradient by up to a quarter, or by 0.04 × 10²¹ V/m² where it is small.", "The remaining notes are on the crystal's structure and ground state.", "The magnetic order is undecided, since the lowest states are too close to rank with confidence. DFT often gives a metal weak moments that the real one lacks, so this one's may not be real.", "Spin–orbit coupling takes the ground state's largest spin moment from 0.36 to 0.21 μB."]}, "run_times": {"this_property": ["r²SCAN single point with electric field gradients, 2 runs (12 atoms, spin-polarised, 800 eV cutoff): 85 s (1,152 k-points) and 86 s (648 k-points) on 16 vCPUs."]}}